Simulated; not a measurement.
{"formula": "Rb3U2PuS6", "space_group": "C2/m", "property": "Bader charges", "method": {"name": "r²SCAN+rVV10, with Bader's analysis of the density", "program": "our DFT code", "known_error": "In our tests on over 100 crystals, our DFT code's and VASP's mean charges of an element differed by 0.01 e in the median, and by about 0.3 e at most, in perchlorates, where our DFT code's match a calculation with all the electrons."}, "notes": ["A Bader charge is not an oxidation state: in a salt it's usually smaller, and in an alloy it also counts how the atoms share the space.", "Our own script averages the atoms' charges, and gives any maximum of the density on a bond between two like atoms of a non-metal or metalloid to those atoms.", "Electrons between the atoms, as in an electride, count as an atom's unless the density has a maximum there.", "The values leave out spin–orbit coupling.", "The remaining notes are on the crystal's structure and ground state.", "A partly filled 5f shell has several states in r²SCAN, and a calculation can end in one that is up to 0.1 eV per atom above the lowest, with another gap and another ranking of the magnetic orders.", "The ground state's moments on uranium and plutonium are the spins alone, without the orbital moments that spin–orbit coupling brings. The real moments on uranium and plutonium, and their order, may be quite different, or they may vanish.", "r²SCAN puts the filled 5f levels of uranium and plutonium too high and the empty ones too low, which can close a gap, and then makes its magnetic order unreliable.", "r²SCAN+rVV10 can give a metal moments that are too large, or that the real one lacks, and can choose the wrong order."], "caution": "The crystal's structure or ground state is in some doubt; see the notes after the results.", "structure": {"cell": {"a": 7.154, "b": 12.448, "c": 8.011, "beta": 107.3}, "sites": [["Rb", "2a", 0, 0, 0], ["Rb", "4g", 0, 0.3347, 0], ["U", "4h", 0, 0.1668, 0.5], ["Pu", "2d", 0, 0.5, 0.5], ["S", "4i", 0.2313, 0, 0.6981], ["S", "8j", 0.2339, 0.3324, 0.6983]], "relaxed_in": "r²SCAN+rVV10", "starting_structure": "a calculated one from the Alexandria database"}, "values": {"mean_charges_e": {"Rb": 0.79, "U": 1.96, "Pu": 1.73, "S": -1.34}, "mean_basin_volumes_Å3": {"Rb": 27.6, "U": 21.5, "Pu": 21.4, "S": 32.2}}, "ground_state": {"method": "r²SCAN+rVV10", "program": "our DFT code", "energy_above_hull_meV_per_atom": 0, "magnetic_order": "ferromagnetic", "kind_of_order_is_decided_in_this_method": false}, "notes_on_the_results": {"notes": ["The remaining notes are on the crystal's structure and ground state.", "The magnetic order is undecided, since the lowest states are too close to rank with confidence.", "The gap depends on the order: in r²SCAN+rVV10 and on the same k-points, another state, with opposed spins and no net moment, has a gap of 0.29 eV."]}, "run_times": {"this_property": ["Our DFT code, r²SCAN+rVV10 single point with Bader charges (12 atoms, 288 k-points, spin-polarised): 4.5 min on 16 vCPUs (Intel Xeon)."]}}